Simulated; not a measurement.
{"formula": "Cs2ZnGe3Te8", "space_group": "P2_12_12_1", "property": "relaxed structure and ground state", "method": {"name": "PBE", "program": "dft", "in_general": "The crystal is relaxed with density functional theory in a plane-wave PAW code, using PBE, a GGA functional, with spin. DFT starts from a learned potential's guess (PET-MAD or PET-OMat) where that lies near the starting structure, and from the starting structure too where the guess goes far. A few collinear magnetic orders are tried wherever a moment survives, and the relaxation keeps the starting symmetry unless such an order lowers it. All this is at 0 K, for perfectly ordered crystals, without zero-point energy, spin–orbit coupling, a Hubbard U or long-range dispersion forces.", "caveats": ["Spin–orbit coupling, which is left out, may narrow or close this gap. In our tests on 257 tellurides, pooled over methods from PBE and r²SCAN to hybrids and G₀W₀, it took 0.2 eV off the gap in the median, and up to 0.6."]}, "values": {"volume_Å3_per_atom": 39.86, "density_g_per_cm3": 4.67, "formation_energy_eV_per_atom": -0.416, "band_gap_eV": 0.51, "least_direct_gap_eV": 0.51, "magnetic_order": "none"}, "structure": {"cell": {"a": 8.313, "b": 14.121, "c": 19.014}, "sites": [["Cs", "4a", 0.2472, 0.116, 0.4484], ["Cs", "4a", 0.2547, 0.8003, 0.3514], ["Zn", "4a", 0.0126, 0.0048, 0.152], ["Ge", "4a", 0.0022, 0.5124, 0.847], ["Ge", "4a", 0.2384, 0.5599, 0.5228], ["Ge", "4a", 0.2355, 0.5625, 0.1783], ["Te", "4a", 0.0082, 0.8948, 0.5433], ["Te", "4a", 0.0107, 0.8929, 0.7614], ["Te", "4a", 0.0209, 0.125, 0.262], ["Te", "4a", 0.025, 0.1149, 0.0366], ["Te", "4a", 0.2415, 0.3744, 0.5469], ["Te", "4a", 0.238, 0.3842, 0.3425], ["Te", "4a", 0.2464, 0.1241, 0.654], ["Te", "4a", 0.2361, 0.3775, 0.1547]], "relaxed_in": "PBE", "starting_structure": "a measured one from the Crystallography Open Database", "before_relaxation": {"space_group": "P2_12_12_1", "cell": {"a": 8.134, "b": 13.114, "c": 18.826}, "sites": [["Cs", "4a", 0.2474, 0.1158, 0.4498], ["Cs", "4a", 0.2467, 0.8198, 0.3487], ["Zn", "4a", 0.0118, 0.0002, 0.1543], ["Ge", "4a", 0.004, 0.5141, 0.847], ["Ge", "4a", 0.2366, 0.57, 0.517], ["Ge", "4a", 0.2428, 0.5558, 0.1761], ["Te", "4a", 0.0087, 0.8841, 0.5472], ["Te", "4a", 0.0134, 0.8905, 0.7621], ["Te", "4a", 0.0201, 0.1203, 0.268], ["Te", "4a", 0.0296, 0.1245, 0.0426], ["Te", "4a", 0.2394, 0.3754, 0.5457], ["Te", "4a", 0.2402, 0.3736, 0.3427], ["Te", "4a", 0.2434, 0.1342, 0.6518], ["Te", "4a", 0.2457, 0.3614, 0.1473]]}}, "measured": ["Measured at an unlisted temperature: a = 8.134 Å, b = 13.114 Å and c = 18.826 Å (Morris et al., Chemistry of Materials, 2013; COD 4001808). The relaxed volume is 11.2% larger. In the measured cell, the relaxed fractional coordinates put every atom within 0.27 Å of its measured place. One Cs atom's nearest Cs in the measured crystal lies at 4.32 Å, and in the relaxed one those two lie 4.82 Å apart. Either the calculation or the measurement may be at fault, since published coordinates are often much less sure than the cell."], "notes_on_the_results": {"notes": ["Relaxed Cs₂ZnGe₃Te₈: space group P2_12_12_1, 56 atoms in the primitive cell, 39.86 Å³ per atom, 4.67 g/cm³", "Neighbours: Cs1 has 9 Te at 3.91 to 4.29 Å. Cs2 has 9 Te at 3.90 to 4.39 Å [1 more Te at 5.05 Å]. Zn has 4 Te (3 at 2.69 and 1 at 2.71 Å) [ZnTe₄ tetrahedron, angles 98 to 115°]. Ge1, Ge2 and Ge3 have 4 Te at 2.57 to 2.67 Å [GeTe₄ tetrahedron, angles 99 to 116°]. Te1 and Te5 have 2 Ge at 2.65 to 2.67 Å (80 to 101° apart) and 3 Cs at 4.00 to 4.39 Å. Te2 and Te8 have 2 Ge at 2.64 to 2.67 Å (80 to 99° apart) and 2 Cs at 4.07 to 4.37 Å. Te3 and Te7 have 1 Ge at 2.57 to 2.60 Å, 1 Zn at 2.69 to 2.71 Å (Ge–Te–Zn 96 to 100°) and 2 Cs at 3.90 to 4.01 Å. Te4 has 1 Ge at 2.58 Å, 1 Zn at 2.69 Å (Ge–Te–Zn 99°) and 3 Cs (1 at 4.10, 1 at 4.13 and 1 at 4.15 Å). Te6 has 1 Ge at 2.61 Å, 1 Zn at 2.69 Å (Ge–Te–Zn 107°) and 1 Cs at 4.29 Å. The shortest Ge–Ge distance is 3.43 Å and Zn–Ge 3.92 Å.", "Formation energy: −0.416 eV per atom, from bcc Cs (space group Im-3m), hcp Zn (space group P6_3/mmc), Ge (space group Fd-3m) and trigonal Te (space group P3_121).", "Magnetism: no moments survive from a start with parallel spins.", "Band gap (PBE): 0.51 eV, direct, at Γ. Spin–orbit coupling, which is left out, may narrow or close this gap. In our tests on 257 tellurides, pooled over methods from PBE and r²SCAN to hybrids and G₀W₀, it took 0.2 eV off the gap in the median, and up to 0.6."]}, "run_times": {"this_calculation": ["The learned potential PET-MAD, first guess at the structure, which DFT may not use (56 atoms): 23 s on 4 vCPUs (AMD EPYC).", "PBE single point, 2 runs (56 atoms): 78 s (32 k-points) and 2.5 min (6 k-points, spin-polarised) on 16 vCPUs (Intel Xeon).", "PBE relaxation, 2 runs (56 atoms): 78 s (24 k-points, 2 steps) and 2.5 min (12 k-points, 11 steps) on 16 vCPUs (AMD EPYC).", "PBE single point with band energies, 2 runs (56 atoms, 12 k-points): 92 s (bands at 4 k-points) and 2.3 min (bands at 39 k-points) on 16 vCPUs.", "Together these used 3.1 vCPU-hours."]}}